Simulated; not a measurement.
{"formula": "Pd4Cu2Ag3", "space_group": "C2/m", "property": "relaxed structure and formation energy", "method": {"name": "r²SCAN", "program": "dft", "known_error": "On alloys and other crystals with few anions or none in our tests, it missed measured formation enthalpies by 0.05 eV per atom and volumes by 1.5% on average. Its competing phases and elements may have used any of our builds. Put on one zero, their energies agreed within 0.13 meV per atom in nine of ten, but about one magnetic run in fifty ended in another state."}, "notes": ["A learned potential took the relaxation's first steps, and DFT finished it. No distortion of lower symmetry was looked for, except any that an order of spins or orbitals brings, so the crystal may be unstable against one.", "The hull is built from a list of measured and predicted phases of these elements, in the same method. Most of those were relaxed by a learned potential and then loosely by DFT, which in a few left the potential's cell as it was.", "In our tests the cohesive energies of 22 transition metals missed by 0.4 eV per atom on average, and a compound carries its elements' errors in proportion.", "The states at the Fermi level are averaged over about 0.1 eV.", "A label such as Pd1 counts that element's sites, in the structure's order.", "The formation energy is relative to fcc Pd (ferromagnetic in r²SCAN, unlike the real metal; the moments lower that metal by about 10 meV per Pd atom), fcc Cu and fcc Ag.", "Our list of phases has no other structure of this formula, so none was compared."], "structure": {"cell": {"a": 8.621, "b": 3.938, "c": 8.286, "beta": 106.84}, "sites": [["Pd", "4i", 0.0008, 0, 0.6712], ["Pd", "4i", 0.333, 0, 0.1112], ["Cu", "4i", 0.3343, 0, 0.7835], ["Ag", "2a", 0, 0, 0], ["Ag", "4i", 0.3313, 0, 0.4423]], "relaxed_in": "r²SCAN", "before_relaxation": {"source": "a calculated one from the Alexandria database", "space_group": "C2/m", "cell": {"a": 8.742, "b": 4.01, "c": 8.345, "beta": 107.02}, "sites": [["Pd", "4i", 0.0019, 0, 0.6709], ["Pd", "4i", 0.3333, 0, 0.1109], ["Cu", "4i", 0.3344, 0, 0.7828], ["Ag", "2a", 0, 0, 0], ["Ag", "4i", 0.3312, 0, 0.4426]]}}, "values": {"formation_energy_eV_per_atom": -0.043, "energy_above_hull_meV_per_atom": 54, "cohesive_energy_eV_per_atom": 3.69, "band_gap_eV": 0.0, "states_at_fermi_level_per_eV_per_atom": 0.44, "unenhanced_sommerfeld_coefficient_mJ_per_K2_per_mol_of_atoms": 1.03, "density_g_per_cm3": 10.81, "volume_Å3_per_atom": 14.96, "magnetic_order": "none", "dimensions_of_bonding": 3, "is_polar": false, "nearest_neighbours_Å": {"Pd–Cu": 2.72, "Pd–Ag": 2.73}, "neighbours": {"Pd1": "6 Ag at 2.73 to 2.83 Å, 3 Cu at 2.75 Å and 3 Pd (2 at 2.77 and 1 at 2.83 Å) [cuboctahedron]", "Pd2": "4 Cu (1 at 2.72, 2 at 2.73 and 1 at 2.75 Å), 4 Ag at 2.75 Å and 4 Pd (2 at 2.77 and 2 at 2.79 Å) [cuboctahedron]", "Cu": "7 Pd (1 at 2.72, 2 at 2.73 and 4 at 2.75 Å) and 5 Ag (2 at 2.77, 2 at 2.80 and 1 at 2.82 Å) [cuboctahedron]", "Ag1": "8 Pd (2 at 2.73 and 6 at 2.75 Å) and 4 Cu at 2.77 Å [cuboctahedron]", "Ag2": "6 Pd at 2.74 to 2.83 Å, 3 Ag (2 at 2.74 and 1 at 2.79 Å) and 3 Cu (2 at 2.80 and 1 at 2.82 Å) [cuboctahedron]"}, "shortest_distances_of_other_pairs_Å": {"Cu–Cu": 3.89}, "lowest_mixture_of_other_formulas": [{"formula": "PdCu", "space_group": "Pm-3m", "share_of_atoms": 0.444, "formation_energy_eV_per_atom": -0.124, "structure_is_from": "the Materials Project"}, {"formula": "Pd4Ag5", "space_group": "C2/m", "share_of_atoms": 0.429, "formation_energy_eV_per_atom": -0.076, "structure_is_from": "Alexandria"}, {"formula": "PdAg3", "space_group": "P4/mmm", "share_of_atoms": 0.127, "formation_energy_eV_per_atom": -0.075, "structure_is_by_analogy": true}], "energy_above_that_mixture_meV_per_atom": 54}, "notes_on_the_results": {"notes": ["No lower state came from starting with parallel spins."]}, "run_times": {"relaxation_and_ground_state": ["The learned potential PET-MAD, first guess at the structure, which DFT may not use (9 atoms): 18 s on 4 vCPUs (AMD EPYC).", "r²SCAN single point, 4 runs (9 atoms): from 12 s (240 k-points, light settings) to 24 s (240 k-points, spin-polarised, light settings) on 4 vCPUs, summing to 70 s.", "r²SCAN single point (9 atoms, 675 k-points): 14 s on 16 vCPUs (AMD EPYC).", "r²SCAN relaxation, 2 runs (9 atoms, 5 steps): 15 s (288 k-points) and 19 s (675 k-points) on 16 vCPUs (AMD EPYC).", "r²SCAN single point with band energies (9 atoms, 320 k-points, bands at 432 k-points): 36 s on 16 vCPUs (Intel Xeon).", "Together these used 28 vCPU-minutes."]}}